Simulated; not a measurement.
{"formula": "ScMg5", "space_group": "C2/m", "property": "orbital make-up of the electronic states", "method": {"name": "r²SCAN, with Löwdin's projections of the states", "program": "our DFT code", "known_error": "In our tests on 61 crystals, our DFT code and VASP agreed within 0.05 eV on a centre and 1 point on a share nine times in ten, but another choice of orbitals often changes a share by 10 to 60% of itself, and typically moves a centre by 0.1 eV, or by 0.3 for an early metal's d and 0.7 for a metal's p."}, "notes": ["Our DFT code projects the states on free atoms' orbitals, made orthogonal by Löwdin's method, and our own script averages over energy, so counts and shares are approximate.", "A shell's centre is the mean energy of the middle 80% of its filled states, over all its element's atoms, and its marks are the means around their 10% and 90% points. Its count includes its share of the bonds, so a formally empty shell has one too.", "Energies are from the Fermi level, and states are counted down to −17 eV. A shell may have gaps between its marks, so its centre is a mean and needn't be a level. Weight in a distant band can pull a mark far out, and the centre too.", "Densities of states are of both spins, and are converged to about 5%, except beside narrow peaks and in dips. Those at the Fermi level are averaged over about 0.1 eV, so beside a steep edge they take in its tail.", "The d shell of Sc is wide enough to take in part of the neighbours' states, so its weight in the filled states and at the Fermi level can be too high."], "caution": "Some of these results are doubtful; see the notes after them.", "structure": {"cell": {"a": 11.67, "b": 3.612, "c": 6.823, "beta": 107.58}, "sites": [["Sc", "2a", 0, 0, 0], ["Mg", "2c", 0, 0, 0.5], ["Mg", "4i", 0.3293, 0, 0.6669], ["Mg", "4i", 0.3307, 0, 0.1643]], "relaxed_in": "r²SCAN", "starting_structure": "a calculated one from the Alexandria database"}, "values": {"filled_shells": {"Sc 3d": {"electrons_per_atom": 2.2, "centre_eV": -0.98, "lower_mark_eV": -2.8, "upper_mark_eV": -0.1}}, "states_at_the_fermi_level_per_eV_per_atom": 0.52, "mean_states_per_eV_per_atom_in_ranges_from_the_fermi_level": {"−1.5 to 0 eV": 0.52, "−0.3 to 0 eV": 0.51, "0 to 0.3 eV": 0.53, "0 to 1.5 eV": 0.69}, "shares_at_the_fermi_level_percent": {"Sc 3d": 51, "the rest": 49}, "states_at_the_fermi_level_per_eV_per_atom_of_its_element": {"Sc 3d": 1.6}}, "ground_state": {"method": "r²SCAN", "program": "our DFT code", "energy_above_hull_meV_per_atom": 23, "magnetic_order": "none"}, "notes_on_the_results": {"notes": ["Within 1.5 eV of the Fermi level the density of states, per eV and atom and averaged over about 0.1 eV, is highest (0.86) at +1.00 eV. Within 1.5 eV of the Fermi level it is lowest (0.44) at −1.40 eV.", "The rest of the states lies in shells that aren't named, such as most elements' outer s, or in no orbital, as between the atoms. At the Fermi level it is so large that the named shells are a poor description. Most metals' empty p shells aren't projected on, so their neighbours' counts and shares take in part of that weight.", "The remaining notes are on the crystal's structure and ground state.", "Another structure of this formula, one from Alexandria in space group Cmmm, lies 14 meV per atom below the crystal."]}, "run_times": {"this_property": ["Our DFT code, r²SCAN single point with density of states (6 atoms, 600 k-points, 3,610-point k-mesh for the density of states): 26 s on 16 vCPUs (Intel Xeon)."]}}